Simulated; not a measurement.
{"formula": "CaWO4", "space_group": "I4_1/a", "property": "the optical frequencies, with the atoms that move in each", "method": {"name": "lattice dynamics at Γ, starting from the crystal as relaxed in r²SCAN+rVV10", "program": "our DFT code", "run_in": "r²SCAN+rVV10", "as_run": ["Our DFT code calculated the vibrations at Γ from displacements in r²SCAN+rVV10, for the relaxed crystal."], "in_general": "The harmonic frequencies at the zone centre of the primitive cell are calculated in the ground state's own method and magnetic order, for a metal or an insulator. They leave out the longitudinal shift, anharmonicity and the rest of the zone, so they can't show that a crystal is stable. Against 15 or more crystals' measurements, r²SCAN's and HSE06's highest frequency was typically 2 or 3% off, more if soft. Our DFT code gives the force constants, or VASP the forces on displaced atoms, from which our own scripts take them. The scripts impose the crystal's symmetry and the acoustic sum rule, and find the modes."}, "notes": ["Our DFT code calculated the vibrations at Γ from displacements in r²SCAN+rVV10, for the relaxed crystal."], "structure": {"origin_choice": 2, "cell": {"a": 5.217, "c": 11.263}, "sites": [["Ca", "4a", 0, 0.25, 0.125], ["W", "4b", 0, 0.25, 0.625], ["O", "16f", 0.156, 0.0086, 0.7116]], "relaxed_in": "r²SCAN+rVV10", "starting_structure": "a measured one from the Crystallography Open Database"}, "values": {"lowest_optical_vibration_at_Γ_in_cm⁻¹": 84, "highest_vibration_at_Γ_without_the_longitudinal_shift_in_cm⁻¹": 927}, "notes_on_the_results": {"notes": ["Optical vibrations at Γ in cm⁻¹, each with the element that has the largest share of its kinetic energy: 84 (84% W), 122 (×2, 81% W), 143 (×2, 95% O), 180 (52% Ca), 203 (×2, 91% Ca), 210 (×2, 82% Ca), 222 (100% O), 233 (93% Ca), 242 (67% O), 272 (100% O), 288 (×2, 91% O), 313 (×2, 90% O), 336 (100% O), 339 (95% O), 407 (97% O), 413 (×2, 97% O), 443 (97% O), 450 (100% O), 787 (91% O), 796 (×2, 88% O), 803 (×2, 89% O), 842 (87% O), 921 (100% O), 927 (100% O). In a polar crystal these are the transverse frequencies.", "Each element's frequency in cm⁻¹, if one of its atoms moved in every primitive cell, all in step, with the other atoms held, as a root mean square over sites and directions: Ca 211, W 297 and O 533. The root mean square of all the frequencies at Γ, with the three acoustic ones as zero, is 460 cm⁻¹."]}, "run_times": {"this_calculation": ["Our DFT code, r²SCAN+rVV10 finite-difference Γ-point phonons with their ground state (12 atoms, 75 k-points): 13 min on 16 vCPUs (Intel Xeon)."]}}